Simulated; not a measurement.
{"formula": "CePtZn", "space_group": "Pnma", "property": "magnetic ground state among collinear orders", "method": {"name": "r²SCAN", "program": "dft", "known_error": "On compounds of Ce, Yb and the actinides in our tests, it told rightly whether a magnet has a net moment or is an antiferromagnet in 29 of 41, and gave moments to 30 of 43 that have no magnetic order."}, "notes": ["The moments are spins alone, and a site's is that within a sphere whose radius is about 0.4 of its atom's shortest bond.", "The values with spin–orbit coupling rest on a further run, with no atom moved and the spins started along c. All the others leave it out. A small change in Ce's spin doesn't show that the coupling matters little.", "The polarisation is averaged over about 0.1 eV.", "r²SCAN leaves the 4f electron of trivalent Ce at the Fermi level, which can make an insulator a metal. A partly filled 4f shell has several states in r²SCAN, and a calculation can end in one that is up to 0.1 eV per atom above the lowest.", "r²SCAN can give a metal moments that are too large, or that the real one lacks, and can choose the wrong order.", "The moment on Ce is the spin alone, without the orbital moment, which opposes the spin and is usually larger."], "caution": "Some of these results are doubtful; see the notes after them.", "values": {"magnetic_order": "ferromagnetic", "kind_of_order_is_decided_in_this_method": false, "net_moment_μB_per_formula_unit": 1.02, "magnetisation_T": 0.19, "site_moments_μB": {"Ce": 0.9}, "spin_polarisation_at_fermi_level_percent": 50, "with_spin_orbit": {"sizes_of_spin_moments_μB": {"Ce": 0.86}, "net_spin_moment_μB_per_formula_unit": 0.99}, "without_it_on_the_same_k_points": {"sizes_of_spin_moments_μB": {"Ce": 0.91}, "net_spin_moment_μB_per_formula_unit": 1.05}, "list_of_orders": [{"order": "parallel spins", "energy_meV_per_magnetic_atom": 0}, {"order": "spins opposed in all of the Ce–Ce pairs at 3.64 Å, half at 3.83 Å and half at 5.43 Å", "energy_meV_per_magnetic_atom": 0.3}, {"order": "spins opposed in none of the Ce–Ce pairs at 3.64 Å, half at 3.83 Å and half at 5.43 Å", "energy_meV_per_magnetic_atom": 0.7}, {"order": "spins opposed in half of the Ce–Ce pairs at 3.64 Å, half at 3.83 Å and half at 5.43 Å", "energy_meV_per_magnetic_atom": 1.0}]}, "structure": {"cell": {"a": 7.047, "b": 4.337, "c": 8.084}, "sites": [["Ce", "4c", 0.0327, 0.25, 0.1934], ["Pt", "4c", 0.2642, 0.25, 0.8889], ["Zn", "4c", 0.1477, 0.25, 0.5675]], "relaxed_in": "r²SCAN", "starting_structure": "a calculated one from the Materials Project"}, "measured": ["The measured magnetic order is antiferromagnetic, in an incommensurate pattern, at 0.274 K, by neutron diffraction, on a polycrystal (Harriger et al., Physical Review B, 2017).", "A real order can be non-collinear, or repeat over a longer distance than any of the few arrangements that are calculated."], "ground_state": {"method": "r²SCAN", "program": "dft", "energy_above_hull_meV_per_atom": 0}, "notes_on_the_results": {"notes": ["By their coarse meshes of k-points, the list's energies can be several meV off.", "Learned potentials relaxed some other structures of this formula and put them higher, and DFT didn't calculate them, so one may still be lower.", "The magnetic order is undecided, since the lowest states are too close to rank with confidence. One of them has opposed spins and no net moment, and the values are for another.", "No state is clearly lower than this one, of those found from 12 collinear starts. The list's distances and energies, per Ce, are from rougher runs with fewer k-points, on the structure relaxed from parallel spins. With the two compared states relaxed and with the full k-points, the best other state lies 0.2 meV per Ce lower. That is so slight that parallel spins are shown by convention. The list leaves out further states, from +1.6 up."]}}